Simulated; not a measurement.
{"fragment": "HCO", "formula": "CHO", "covered_by": "tmm*, 3 in the cell, or 2.9 a nm²", "abbreviations": {"tmm": "trimethylenemethane, C4H6"}, "face": "Ru(0001)", "about": "Part of a network of reactions for the thermal atomic layer deposition of Ru on itself. The slab was cut from the crystal at rev-vdW-DF2's lattice (a = 2.711, c = 4.276 Å), and is 6.4 Å thick, with its lowest 50% of atoms held. In rev-vdW-DF2's tests of this slab with Cl, CO and an adatom, a finer k-mesh than the energies' moved an energy of adsorption by up to 0.01 eV (0.5%), a wider cell (where the site was the same) by 0.01 eV (0.6%), and more held layers by 0.07 eV (3.3%), where the percentages are of those energies' mean size.", "method": "Plane-wave PAW DFT in our DFT code. rev-vdW-DF2 made the structures and vibrations, from starts that learned potentials proposed, and r²SCAN+rVV10, optB88-vdW and RPBE are single points on those structures. optB88-vdW is close kin to rev-vdW-DF2, so their agreement shows little. RPBE has no dispersion, so it binds large fragments too weakly, to the slab and to each other. A star marks what is adsorbed. Energies are electronic, with no zero-point energy unless they say so. PET-MAD ran with D3 dispersion. The slab is Ru64, with its lowest 32 atoms held, in a cell of 1.02 nm² by 22.5 Å, with a dipole correction. Its k-mesh is 2×2 shifted for structures and 3×3 shifted for energies, which are extrapolated from a Gaussian smearing of 0.2 eV. Each energy had a search for lower electronic states. rev-vdW-DF2's also tested for a magnet, and the other methods have spin only where it found one. In a bond or a structure the slab's atoms are marked (s) and the layer's (l), and z is from the slab's highest atom under the layer alone. Atoms count as bonded within 1.22 times the sum of their covalent radii plus 0.1 Å, and hollows of different stacking aren't told apart. Wavenumbers are with the slab held still, so by the reduced mass the stretch of a bond to one of its atoms is too low, by up to about half where that atom is much the lighter. The layer is held still too, so the stretch of a heavy atom's bond to one of its light atoms can be several times too low. The layer's copies are spectators, and whatever the equation names is added to them. Every structure has that same count, which stay whole on the slab but are arranged anew, and its energy is taken against the layer alone, as its own search arranged it, which needn't be the lowest way. What is added can squeeze the spectators into the rest of a small cell, which can cost more than on a wide face at this coverage. Only a metal atom that is added, bare or in a complex, may bond to spectators, and not if one of its ligands is their like. Any other bond to one counts as another species, and so as another step. Whether such a layer would form, or last at a process's temperature, isn't tested here.", "the_layer_alone_in_rev-vdW-DF2": {"copies_by_their_bonds": {"C to 1 Ru (×3)": 2, "C to 1 Ru (×4)": 1}}, "known_errors": ["Against 9 binding energies of H, O and small molecules on Ru, Rh and Ir, derived from measurements, the mean absolute error was 0.33 eV (29% of the mean size) in rev-vdW-DF2, 0.49 (43%) in r²SCAN+rVV10, 0.33 (29%) in optB88-vdW and 0.29 (25%) in RPBE. In rev-vdW-DF2, all of them were too strong. RPBE's error is mostly that of NH₃ and two alkanes, which it binds too weakly or not at all. In rev-vdW-DF2, 7 differences between them of over 0.2 eV (0.61 on average) were 25% off, and 100% had the right sign. So rev-vdW-DF2 missed our pass mark (0.2 eV and 25%, with differences under 50% off and 85% right in sign). Trends between faces are barely tested. No measured case had a halogen, a precursor or a large ligand, or was on Mo or a compound.", "That check is of clean faces. Among spectators only two values were checked, water's binding among O on Ru and CO's barrier to burning among O on Rh (with 0.44 of a layer, against the measured 0.5), and the mean absolute error was 0.18 eV (20% of the mean size) in rev-vdW-DF2, 0.33 (37%) in r²SCAN+rVV10, 0.18 (21%) in optB88-vdW and 0.27 (30%) in RPBE. These are too few for a pass.", "A lower arrangement may exist. A fragment that is no step's reactant has seldom had such a start.", "Of 161 random states and tops on covered faces, a search twice as long from another seed found one lower by over 0.1 eV for 29 (18%), by 1.12 eV at most, and only a higher one for 25. It found one for 1 of the 2 that had none.", "In 14 random cases with no spin in the narrower cells, VASP's r²SCAN+rVV10 gave the saddles' heights over their two ends within 0.008 eV of this program's on average (1.0% of their mean size), and 0.04 eV at worst."], "search": "The learned potential PET-MAD relaxed 72 starts, and then 48 changes to the lowest. Some were set aside, as it broke up (8 starts); it bonded to a spectator (6 starts); a spectator broke up (1 start). Another learned potential relaxed the lowest again. DFT relaxed 5 of the proposed structures.", "reaction": "CH4(g) + H2O(g) → HCO* + 2.5 H2(g)", "its_energy_eV": {"covered": {"rev-vdW-DF2": 1.41, "r²SCAN+rVV10": 1.52, "optB88-vdW": 1.43, "RPBE": 2.55, "range": "1.14 eV, 66% of their mean size (0.11 eV without RPBE)", "signs": "agree"}, "clean": {"rev-vdW-DF2": 1.14, "r²SCAN+rVV10": 1.23, "optB88-vdW": 1.13, "RPBE": 1.88}}, "rise_from_the_clean_face_eV": {"rev-vdW-DF2": 0.27, "r²SCAN+rVV10": 0.29, "optB88-vdW": 0.3, "RPBE": 0.67, "range": "0.40 eV, 105% of their mean size (0.03 eV without RPBE)", "signs": "agree"}, "in_rev-vdW-DF2": {"bonded": "C to 3 Ru; O to 1 Ru", "bonded_on_the_clean_face": "C to 2 Ru; O to 2 Ru", "bonds_to_the_slab_Å": {"C1–Ru(s)": [2.05, 2.2, 2.54], "O3–Ru(s)": [2.08]}, "own_bonds_Å": {"C1–H2": 1.11, "C1–O3": 1.32}, "bader_charge_e": -0.65, "bader_charges_e": {"C1": 0.38, "H2": 0.01, "O3": -1.03}, "work_function_eV": {"the_layer_alone": 4.04, "with_it": 4.18}, "wavenumbers_cm-1": "204 240 294 380 519 793 1148 1199 2780", "to_the_nearest_spectators_Å": ["H2–H(l) 2.15", "O3–H(l) 2.22", "C1–C(l) 2.83"], "structure_Å": "C1 0.00 0.00 1.59; H2 0.11 -0.67 2.48; O3 -0.22 1.26 1.92; Ru(s) -1.54 -0.52 0.11; Ru(s) -0.20 1.92 -0.05; Ru(s) 1.17 -0.42 -0.04; H(l) 1.73 -2.08 2.53; H(l) 1.90 1.39 2.55; C(l) -2.54 -1.21 1.93"}, "doubts": ["Some of these results are doubtful; see the notes after them."], "notes_on_the_results": {"doubts": ["In rev-vdW-DF2 2 of 5 starts of HCO* didn't stay as they were. The lowest of those became CO* + H*, 0.93 eV below the given state, which may be short-lived.", "In rev-vdW-DF2 2 of 5 starts of HCO* on the clean face didn't stay as they were. The lowest of those became CO* + H*, 1.00 eV below the given state, which may be short-lived."]}, "run_times": ["a search for a fragment's layers with the learned potential PET-MAD (124 atoms): 1,843 s on 16 vCPUs (AMD EPYC).", "anneals by molecular dynamics, and relaxations with a learned potential, and not DFT (94 atoms): 102 s on one shared H100.", "relaxations with a learned potential, and not DFT, 2 runs (94 to 97 atoms): 1 to 3 s each on one shared H100.", "rev-vdW-DF2 relaxation of a slab in our DFT code, 10 runs (94 to 97 atoms): 81 to 225 s each on 16 vCPUs (AMD EPYC).", "rev-vdW-DF2 single point on a slab in our DFT code, with a search for lower electronic states, 4 runs (94 to 97 atoms): 39 to 356 s each on 16 vCPUs (AMD EPYC, Intel Xeon).", "a search for a fragment's poses with the learned potential PET-MAD (67 atoms): 106 s on 16 vCPUs (AMD EPYC).", "a search for a fragment's poses among spectators with the learned potential PET-MAD (97 atoms): 363 s on 16 vCPUs (AMD EPYC).", "r²SCAN+rVV10 single point on a slab in our DFT code, with a search for lower electronic states, 2 runs (94 to 97 atoms): 189 to 462 s each on 16 vCPUs (AMD EPYC, Intel Xeon).", "optB88-vdW single point on a slab in our DFT code, with a search for lower electronic states, 2 runs (94 to 97 atoms): 66 to 72 s each on 16 vCPUs (Intel Xeon).", "RPBE single point on a slab in our DFT code, with a search for lower electronic states, 2 runs (94 to 97 atoms): 51 to 52 s each on 16 vCPUs (AMD EPYC, Intel Xeon).", "rev-vdW-DF2 force constants of an adsorbate by finite differences in our DFT code (97 atoms): 497 s on 16 vCPUs (Intel Xeon)."]}